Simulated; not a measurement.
{"material": "C2/m CuAl(001) on Fm-3m Ni(111)", "family": "joints between two conductors", "design": {"substrate": "Ni", "film": "CuAl", "fit": 1}, "method": "One abrupt interface between two stoichiometric slabs in vacuum, at 0 K, with the film strained to the substrate. Indices are on the axes of each space group's standard setting. Each crystal was relaxed beforehand in r²SCAN+rVV10 in VASP. The learned potential PET-MAD ranked its faces and endings, and with D3 chose the arrangement, and but for magnetic metals and some other magnets set the film's thinning and inner displacements and each slab's far face, which DFT holds as they are. r²SCAN+rVV10 in our DFT code (PAW, 480 eV, dipole correction) relaxed up to 6 Å on each side of the interface, and the same atoms of each slab alone, for up to three pairs of endings. The values are those of the pair with the highest work of separation less the cost of its two cuts, which is the potential's less what the bare slabs gain in DFT.", "check_against_measurements": {"summary": "The works were compared with published values for 30 pairs. The 6 pairs of solid elements, whose values rest on estimated surface energies, were 0.27 J/m² off (root mean square), but the 24 of a metal on a carbide, nitride or boride, mostly measured as liquid drops and then raised by 28% (the median by which the solid metals' calculated surface energies exceed their liquids' measured surface tensions), were 1.3 J/m² too high on average, and their differences hardly beat predicting none (1.15 against 1.26 J/m²). The work functions of 41 faces, nearly all of elements, were 0.31 eV off, and 0.11 eV too low on average. Works between other compounds, and the distance, are unchecked. About a fifth of the library was added after this comparison: most of its magnets, ordered alloys and semimetals, every crystal of over 24 atoms, and those with Pr, Nd or a noble gas.", "properties": {"work of separation": {"bar": "missed, with an error in a change of 1.18 J/m², against a bar of 0.45 and 1.44 for predicting no change", "least_change_taken_as_resolved": "1.45 J/m²"}, "contact potential": {"bar": "missed, with an error in a change of 0.41 eV, against a bar of 0.30 and 0.82 for predicting no change", "least_change_taken_as_resolved": "0.45 eV"}}}, "warnings": ["Nothing tests how far the two crystals would react in time, or whether this interface could be grown. Other faces, endings or oxygen contents can give very different values."], "caution": "Some of these results are doubtful; see the notes after them.", "substrate": {"formula": "Ni", "space_group": "Fm-3m", "lattice_lengths_A": [3.469, 3.469, 3.469], "face": "(111)", "cells_in_the_ending": 1, "outer_planes_before_relaxing": "Ni, Ni at 2.0 Å", "bare_work_function_eV": 4.97}, "film": {"formula": "CuAl", "space_group": "C2/m", "lattice_lengths_A": [11.932, 4.062, 6.834], "face": "(001)", "cells_in_the_ending": 1, "outer_planes_before_relaxing": "Cu₂, Al₂ at 1.4 Å, Al at 1.7 Å, Cu₂ at 3.0 Å", "on_the_relaxed_bare_face": "each element's outermost atom lies at a depth of 0.0 Å for Cu and 0.7 Å for Al", "note": "The lattice lengths are the unstrained crystal's, and the bare levels the strained film's.", "bare_work_function_eV": 4.48}, "fit": "1 cell of CuAl(001) on 5 of Ni(111), with [010] along [1-21], in 26.1 Å² and 60 atoms; the film is strained by +4.6% and +2.8% in the plane and −2.4% along its normal", "values": {"work_of_separation_J_per_m2": 3.58, "shortest_distance_across_A": 2.39, "contact_potential_eV": -0.49}, "standard_errors": {"contact_potential_eV": 0.2, "shortest_distance_across_A": 0.03}, "definitions": {"work_of_separation_J_per_m2": "The energy to part the interface into two relaxed slabs, with the film still strained.", "shortest_distance_across_A": "The shortest distance between an atom of the substrate and one of the film.", "contact_potential_eV": "The film's work function less the substrate's, on the bare faces that join.", "standard_errors": "Rough allowances for tied endings, a field in a slab, charge in r²SCAN's bands or a semimetal's gap on the k-mesh. They aren't statistical, and leave out the method's own error."}, "search": ["the learned potential PET-MAD, with D3's dispersion, relaxed 48 placings of 3 pairs of endings, and has a work of separation of 4.35 J/m² for this one", "CuAl ends, before relaxing and in one cell of its face, in Cu₂, Al₂ at 1.4 Å, Al at 1.7 Å, Cu₂ at 3.0 Å", "in the search, ferromagnetic Ni kept its bulk's structure throughout"], "other_endings": ["in the same DFT with CuAl ending in CuAl₂, Cu₂ at 1.3 Å, Al₂ at 2.7 Å, which ranks 0.00 J/m² behind: contact potential −0.89 eV and work of separation 3.58 J/m², with a bare work function of 4.08 eV for CuAl and Al–Ni nearest across (its joined cell's furthest atom, of Cu, moved 0.19 Å)", "in the same DFT with CuAl ending in Cu₂, CuAl₂ at 1.3 Å, Cu₂ at 2.7 Å, which ranks 0.25 J/m² behind: contact potential −0.17 eV and work of separation 3.47 J/m², with a bare work function of 4.79 eV for CuAl and Al–Ni nearest across (its joined cell's furthest atom, of Cu, moved 1.62 Å; less sure, for a rearranged joined cell)", "another pair of endings ties with the first, in this ranking or in the potential's alone, so its values could have come first"], "bonding": "shortest distance across 2.39 Å (Al–Ni, the film's atom first); contacts within 1.17 times their covalent radii and 0.7 Å of both atoms' shortest: Al–Ni 23.0 per nm² at 2.39–2.48 Å, Cu–Ni 23.0 per nm² at 2.48–2.59 Å", "structure": {"cell_A": [[0.0, 4.249, 0.0], [-6.132, -2.124, 0.0], [0.0, 0.0, 40.32]], "symbols": "Ni Ni Ni Ni Ni Ni Ni Ni Ni Ni Ni Ni Ni Ni Ni Ni Ni Ni Ni Ni Ni Ni Ni Ni Ni Ni Ni Ni Ni Ni Al Cu Al Cu Cu Al Al Al Cu Cu Al Cu Al Cu Cu Al Al Al Cu Cu Al Cu Al Cu Cu Al Al Al Cu Cu", "substrate_atoms": 30, "positions_from_the_learned_potential_A": [[-3.68, 0.71, 7.14], [-4.91, 1.42, 9.14], [-4.91, 0.0, 11.15], [-3.68, 0.71, 13.15], [-4.91, 1.42, 15.15], [-4.91, 0.0, 17.15], [-1.23, 0.71, 7.14], [-2.45, 1.42, 9.14], [-2.45, 0.0, 11.15], [-1.23, 0.71, 13.15], [-2.45, 1.42, 15.15], [-2.45, 0.0, 17.15], [-2.45, 2.83, 7.14], [-3.68, -0.71, 9.14], [-3.68, 2.12, 11.15], [-2.45, 2.83, 13.15], [-3.68, -0.71, 15.15], [-3.68, 2.12, 17.15], [-4.91, -1.42, 7.14], [-6.13, -0.71, 9.14], [0.0, 0.0, 11.15], [-4.91, -1.42, 13.15], [0.0, 1.42, 15.15], [0.0, 0.0, 17.15], [-0.0, 2.83, 7.14], [-1.23, 3.54, 9.14], [-1.23, 2.12, 11.15], [0.0, 2.83, 13.15], [-1.23, 3.54, 15.15], [-1.23, 2.12, 17.15], [-0.86, 0.56, 33.18], [-5.61, 0.56, 33.17], [-4.25, 2.68, 32.98], [-1.75, 2.68, 32.1], [-3.31, 0.55, 32.08], [-5.48, 0.56, 30.74], [-1.46, 0.56, 30.51], [-3.46, 2.68, 30.28], [-5.63, -1.57, 29.09], [-1.17, 2.68, 29.08], [-4.87, 0.55, 27.85], [-3.41, 2.68, 27.81], [-1.95, 0.56, 27.77], [-5.66, -1.58, 26.54], [-1.21, 2.69, 26.5], [-3.35, 2.65, 25.27], [-5.42, 0.56, 25.07], [-1.35, 0.58, 24.87], [-3.49, 0.54, 23.63], [-5.17, -1.56, 23.59], [-2.75, 2.64, 22.31], [-1.27, 0.51, 22.3], [-5.94, 0.53, 22.29], [-3.6, 0.54, 21.2], [-5.11, -1.6, 21.14], [-1.31, 3.58, 19.99], [-4.78, 1.38, 19.07], [-0.03, 1.42, 19.05], [-2.36, 1.44, 19.25], [-3.64, -0.75, 19.18]], "relaxed_positions_A": [[-3.68, 0.71, 7.14], [-4.91, 1.42, 9.14], [-4.91, 0.0, 11.15], [-3.68, 0.71, 13.14], [-4.91, 1.42, 15.13], [-4.9, -0.02, 17.13], [-1.23, 0.71, 7.14], [-2.45, 1.42, 9.14], [-2.45, 0.0, 11.15], [-1.22, 0.7, 13.14], [-2.45, 1.4, 15.13], [-2.44, 0.01, 17.18], [-2.45, 2.83, 7.14], [-3.68, -0.71, 9.14], [-3.68, 2.12, 11.15], [-2.45, 2.83, 13.14], [-3.67, -0.71, 15.13], [-3.66, 2.13, 17.11], [-4.91, -1.42, 7.14], [-6.13, -0.71, 9.14], [0.0, 0.0, 11.15], [-4.91, -1.41, 13.15], [-0.0, 1.42, 15.14], [-0.01, -0.03, 17.15], [0.0, 2.83, 7.14], [-1.23, 3.54, 9.14], [-1.23, 2.12, 11.15], [-0.0, 2.83, 13.14], [-1.23, 3.54, 15.14], [-1.25, 2.14, 17.13], [-0.86, 0.54, 33.23], [-5.61, 0.54, 33.22], [-4.25, 2.66, 33.03], [-1.74, 2.66, 32.14], [-3.31, 0.54, 32.12], [-5.47, 0.54, 30.79], [-1.46, 0.54, 30.56], [-3.46, 2.66, 30.33], [-5.63, -1.59, 29.14], [-1.16, 2.66, 29.13], [-4.87, 0.53, 27.89], [-3.4, 2.66, 27.85], [-1.94, 0.54, 27.81], [-5.65, -1.6, 26.59], [-1.21, 2.67, 26.54], [-3.34, 2.63, 25.31], [-5.41, 0.54, 25.11], [-1.35, 0.56, 24.91], [-3.48, 0.52, 23.68], [-5.17, -1.58, 23.64], [-2.75, 2.64, 22.35], [-1.27, 0.5, 22.36], [-5.95, 0.52, 22.31], [-3.58, 0.55, 21.24], [-5.12, -1.6, 21.17], [-1.32, 3.59, 20.01], [-4.77, 1.38, 19.09], [-0.04, 1.42, 19.05], [-2.37, 1.45, 19.26], [-3.64, -0.75, 19.21]], "largest_force_eV_per_A": 0.034}, "notes_on_the_results": {"warnings": ["The joined cell has rearranged, moving an atom of Al in CuAl by 2.0 Å, and another search could end elsewhere."]}, "run_times": ["structure search with the learned potential PET-MAD and D3 (60 atoms): 210 s on 16 vCPUs (AMD EPYC).", "r²SCAN+rVV10 relaxation of a slab in our DFT code, 7 runs (30 to 60 atoms): 26 to 866 s each on 16 vCPUs (AMD EPYC).", "r²SCAN+rVV10 single point of a slab in our DFT code, 7 runs (30 to 60 atoms): 27 to 643 s each on 16 vCPUs (AMD EPYC, Intel Xeon)."]}